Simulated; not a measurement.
{"formula": "Zn4CoO5", "space_group": "P3m1", "property": "a calculation that gave no result", "of": {"calculation": "a slab", "settings": {"faces": 3, "most_electrons": 3000, "hybrid_electrons": 1200, "states": true, "thickness": 12, "hybrid": true}, "face": "(0 0 0 1)", "cut": "1 of 2"}, "method": {"name": "a slab, for the crystal as relaxed in r²SCAN+U (U = 2.3 eV on Co)", "program": "dft"}, "notes": ["The remaining notes are on the crystal's structure and ground state.", "A non-collinear magnetic order, of which none was calculated, may be lower.", "In our tests on oxides, the gap in r²SCAN with a U missed measured ones by 0.5 eV on average, and was about as often too wide as too narrow.", "r²SCAN+U can choose the wrong magnetic order, or give one to a crystal that really has none."], "caution": "The crystal's structure or ground state is in some doubt; see the notes after the results.", "structure": {"cell": {"a": 3.238, "c": 26.08}, "sites": [["Zn", "1a", 0, 0, 0], ["Zn", "1a", 0, 0, 0.2006], ["Zn", "1a", 0, 0, 0.4012], ["Zn", "1a", 0, 0, 0.6008], ["Zn", "1a", 0, 0, 0.8004], ["Zn", "1b", "1/3", "2/3", 0.501], ["Zn", "1b", "1/3", "2/3", 0.7006], ["Zn", "1b", "1/3", "2/3", 0.9002], ["Co", "1b", "1/3", "2/3", 0.1001], ["Co", "1b", "1/3", "2/3", 0.3008], ["O", "1a", 0, 0, 0.0757], ["O", "1a", 0, 0, 0.2764], ["O", "1a", 0, 0, 0.4772], ["O", "1a", 0, 0, 0.6767], ["O", "1a", 0, 0, 0.8763], ["O", "1b", "1/3", "2/3", 0.1767], ["O", "1b", "1/3", "2/3", 0.3774], ["O", "1b", "1/3", "2/3", 0.577], ["O", "1b", "1/3", "2/3", 0.7765], ["O", "1b", "1/3", "2/3", 0.9761]], "relaxed_in": "r²SCAN+U (U = 2.3 eV on Co)", "starting_structure": "a calculated one from the Materials Project"}, "ground_state": {"method": "r²SCAN+U", "program": "dft", "energy_above_hull_meV_per_atom": 2, "magnetic_order": "antiferromagnetic"}, "notes_on_the_results": {"notes": ["The slab of (0 0 0 1) gave no values. A run needed more time or memory than it was given.", "The remaining notes are on the crystal's structure and ground state.", "In its magnetic order, a distortion shifts atoms by up to 0.01 Å, which is averaged out in the structure that is given."]}, "run_times": {"this_calculation": ["The learned potential PET-OMat, first guess at the structure, which DFT may not use (80 atoms): 11 s on 4 vCPUs (Intel Xeon).", "The learned potential PET-OMat, screening and relaxations of candidate slabs, 5 runs: from 10 s (at most 96 atoms) to 7.3 min (at most 200 atoms, 4 faces) on 16 vCPUs (AMD EPYC), summing to 14 min.", "r²SCAN+U single point, 4 runs (240 atoms, 10 k-points, spin-polarised, cell with vacuum): 15 to 25 min each on 32 vCPUs (Intel Xeon), summing to 77 min.", "r²SCAN+U single point, 5 runs (spin-polarised): from 2.3 min (80 atoms, 60 k-points) to 15 min (160 atoms, 10 k-points, cell with vacuum) on 16 vCPUs, summing to 40 min.", "r²SCAN+U relaxation in a fixed cell, 4 runs (spin-polarised, 5 steps): from 6.7 min to 14 min (both of those: 160 atoms, 4 k-points, cell with vacuum) on 16 vCPUs, summing to 42 min.", "r²SCAN+U relaxation in a fixed cell, 4 runs (4 k-points, spin-polarised, cell with vacuum): from 14 min (240 atoms, 5 steps) to 56 min (240 atoms, 8 steps) on 32 vCPUs (Intel Xeon), summing to 1.8 h.", "r²SCAN+U single point with band energies, 3 runs (240 atoms, 10 k-points, spin-polarised, cell with vacuum): from 27 min (bands at 11 k-points) to 33 min (bands at 14 k-points) on 32 vCPUs (Intel Xeon), summing to 87 min.", "r²SCAN+U single point with band energies, 2 runs (80 atoms, bands at 1 k-point, spin-polarised): 51 s (12 k-points) and 58 s (30 k-points) on 16 vCPUs.", "r²SCAN+U single point, unfinished (160 atoms, 25 k-points, spin-polarised, cell with vacuum): 33 min on 32 vCPUs (Intel Xeon).", "r²SCAN+U single point, with its SCF unconverged, 2 runs (160 atoms, 25 k-points, spin-polarised, cell with vacuum): 6.6 to 17 h each on 32 vCPUs (Intel Xeon).", "r²SCAN+U single point, out of memory (160 atoms, 25 k-points, spin-polarised, cell with vacuum): 31 s on 32 vCPUs (Intel Xeon).", "HSE06 single point with band energies (80 atoms, 9 k-points, bands at 3 k-points, spin-polarised): 4.5 min on 32 vCPUs (AMD EPYC).", "Together these used 956 vCPU-hours."]}}